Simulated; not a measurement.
{"formula": "Ca3AsBr2Cl", "space_group": "P4/mmm", "property": "effective masses", "method": {"name": "r²SCAN+rVV10 without spin–orbit coupling or phonons, as the bare bands' conductivity masses, averaged over each edge's carriers at 300 K", "program": "The DFT code and BoltzTraP2 26.3.1", "known_error": "In our tests against HSE06 with spin–orbit coupling, r²SCAN's mean masses were 8% off for the electrons of 12 semiconductors and 13% off for the holes of nine, which were mostly too light."}, "notes": ["A carrier's mass is the harmonic mean over directions.", "The distance to the next band is the least at one k-point, among the states within 0.1 eV of the edge.", "The remaining notes are on the crystal's structure and ground state.", "The gap in r²SCAN+rVV10 is typically 20 to 30% too narrow, by our tests."], "values": {"electron_mass_mₑ": 0.47, "electron_masses_by_direction_mₑ": {"in the ab plane": 0.61, "along c": 0.33}, "electron_density_of_states_mass_mₑ": 0.94, "effective_density_of_conduction_states_at_300_K_per_cm3": 2.3e+19, "conduction_bottom_at": "Γ", "distance_to_the_next_conduction_band_eV": 0.0, "hole_mass_mₑ": 0.56, "hole_masses_by_direction_mₑ": {"in the ab plane": 0.6, "along c": 0.49}, "hole_density_of_states_mass_mₑ": 0.8, "effective_density_of_valence_states_at_300_K_per_cm3": 1.8e+19, "valence_top_at": "Γ", "distance_to_the_next_valence_band_eV": 0.0}, "structure": {"cell": {"a": 5.798, "c": 5.905}, "sites": [["Ca", "1a", 0, 0, 0], ["Ca", "2e", 0, 0.5, 0.5], ["As", "1b", 0, 0, 0.5], ["Br", "2f", 0, 0.5, 0], ["Cl", "1d", 0.5, 0.5, 0.5]], "relaxed_in": "r²SCAN+rVV10", "starting_structure": "a calculated one from the Open Quantum Materials Database"}, "ground_state": {"method": "r²SCAN+rVV10", "program": "dft", "energy_above_hull_meV_per_atom": 6, "magnetic_order": "none"}, "notes_on_the_results": {"notes": ["Two bands meet at the conduction bottom, to within 5 meV."]}, "run_times": {"this_property": ["r²SCAN+rVV10 single point with band energies, 2 runs (7 atoms, 48 k-points): 8 s (bands at 36 k-points) and 12 s (bands at 88 k-points) on 4 vCPUs (AMD EPYC).", "r²SCAN+rVV10 single point with band energies, 4 runs (7 atoms, 48 k-points): from 3 s (bands at 134 k-points) to 8 s (bands at 320 k-points) on 16 vCPUs, summing to 20 s.", "BoltzTraP2, band interpolation and Boltzmann transport (7 atoms, 6 bands, 388 irreducible k-points): 9 s on 4 vCPUs (AMD EPYC).", "Together these used 7.3 vCPU-minutes."]}}